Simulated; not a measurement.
{"formula": "RbAgC2", "space_group": "P4/mmm", "property": "electric field gradients and quadrupole couplings", "method": {"name": "r²SCAN", "program": "dft", "known_error": "In our tests on 74 crystals, 83 quadrupole couplings of various elements lay typically 10% from the measured ones, and within 25% four times in five, though small ones can be far off."}, "notes": ["The gradients are for atoms at rest. Vzz is the tensor's principal value of largest size. A coupling is the size of eQVzz/h, for the isotope's tabulated quadrupole moment Q (Stone, IAEA, INDC(NDS)-0833, 2021).", "The remaining notes are on the crystal's structure and ground state.", "In an intermetallic compound, boride, carbide or silicide of a transition metal, the gap in r²SCAN can be too wide as well as too narrow."], "values": {"sites": {"Rb": {"Vzz_1e21_V_per_m2": 9.48, "asymmetry": 0.0, "Vzz_axis": "along c", "isotope": "87Rb", "quadrupole_coupling_size_MHz": 30.6, "highest_NQR_line_MHz": 15.3}, "Ag": {"Vzz_1e21_V_per_m2": -39.0, "asymmetry": 0.0}, "C": {"Vzz_1e21_V_per_m2": -4.67, "asymmetry": 0.0}}}, "structure": {"cell": {"a": 4.497, "c": 5.293}, "sites": [["Rb", "1a", 0, 0, 0], ["Ag", "1d", 0.5, 0.5, 0.5], ["C", "2h", 0.5, 0.5, 0.1171]], "relaxed_in": "r²SCAN", "starting_structure": "a calculated one from the Materials Cloud three-dimensional crystals database, as copied in the data set Massive Atomic Diversity"}, "ground_state": {"method": "r²SCAN", "program": "dft", "energy_above_hull_meV_per_atom": 359, "magnetic_order": "none"}, "run_times": {"this_property": ["r²SCAN single point with electric field gradients (4 atoms, 360 k-points): 5 s on 4 vCPUs (AMD EPYC)."]}}